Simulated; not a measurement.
{"formula": "Ni2TiSn", "space_group": "Cmcm", "property": "relaxed structure and formation energy", "method": {"name": "r²SCAN", "program": "dft", "known_error": "On alloys and other crystals with few anions or none in our tests, it missed measured formation enthalpies by 0.05 eV per atom and volumes by 1.5% on average. Its competing phases and elements may have used any of our builds. Put on one zero, their energies agreed within 0.13 meV per atom in nine of ten, but about one magnetic run in fifty ended in another state."}, "notes": ["A learned potential took the relaxation's first steps, and DFT finished it. No distortion of lower symmetry was looked for, except any that an order of spins or orbitals brings, so the crystal may be unstable against one.", "The values with spin–orbit coupling rest on a further run, with no atom moved. All the others leave it out.", "The hull is built from a list of measured and predicted phases of these elements, in the same method. Most of those were relaxed by a learned potential and then loosely by DFT, which in a few left the potential's cell as it was.", "In our tests the cohesive energies of 22 transition metals missed by 0.4 eV per atom on average, and a compound carries its elements' errors in proportion.", "The states at the Fermi level are averaged over about 0.1 eV.", "r²SCAN puts grey tin, the reference for Sn, about 0.1 eV per atom too far below white tin, the metal (against the real difference in Mehl et al., arXiv:2010.07168). So a metal's formation energy can be about 0.1 eV too high for each Sn atom, as our fit to measured intermetallics also finds, with a wide scatter. That changes its energy above the hull only where elemental Sn is a competing phase."], "structure": {"cell": {"a": 5.76, "b": 9.351, "c": 4.248}, "sites": [["Ni", "8g", 0.234, 0.0901, 0.25], ["Ti", "4c", 0, 0.867, 0.25], ["Sn", "4c", 0, 0.3496, 0.25]], "relaxed_in": "r²SCAN", "before_relaxation": {"source": "a calculated one from the Open Quantum Materials Database", "space_group": "Cmcm", "cell": {"a": 5.8, "b": 9.425, "c": 4.27}, "sites": [["Ni", "8g", 0.2315, 0.0899, 0.25], ["Ti", "4c", 0, 0.8673, 0.25], ["Sn", "4c", 0, 0.3492, 0.25]]}}, "values": {"formation_energy_eV_per_atom": -0.37, "energy_above_hull_meV_per_atom": 114, "cohesive_energy_eV_per_atom": 4.68, "band_gap_eV": 0.0, "states_at_fermi_level_per_eV_per_atom": 0.52, "unenhanced_sommerfeld_coefficient_mJ_per_K2_per_mol_of_atoms": 1.23, "density_g_per_cm3": 8.24, "volume_Å3_per_atom": 14.3, "magnetic_order": "none", "formation_energy_with_spin_orbit_eV_per_atom": -0.369, "band_gap_with_spin_orbit_eV": 0.0, "states_at_fermi_level_with_spin_orbit_per_eV_per_atom": 0.52, "dimensions_of_bonding": 3, "is_polar": false, "nearest_neighbours_Å": {"Ni–Ti": 2.48, "Ni–Sn": 2.68}, "neighbours": {"Ni": "4 Ti (1 at 2.48, 2 at 2.55 and 1 at 3.01 Å), 4 Sn (2 at 2.68, 1 at 2.72 and 1 at 2.78 Å) and 4 Ni (1 at 2.70, 2 at 2.71 and 1 at 3.06 Å) [anticuboctahedron]", "Ti": "8 Ni (2 at 2.48, 4 at 2.55 and 2 at 3.01 Å) and 4 Sn (2 at 2.88 and 2 at 2.93 Å)", "Sn": "8 Ni (4 at 2.68, 2 at 2.72 and 2 at 2.78 Å) and 4 Ti (2 at 2.88 and 2 at 2.93 Å) [anticuboctahedron]"}, "shortest_distances_of_other_pairs_Å": {"Ti–Ti": 3.27, "Sn–Sn": 3.52}, "lowest_mixture_of_other_formulas": [{"formula": "TiNiSn", "space_group": "F-43m", "share_of_atoms": 0.516, "formation_energy_eV_per_atom": -0.581, "structure_is_from": "the Materials Project"}, {"formula": "TiNi3", "space_group": "P6_3/mmc", "share_of_atoms": 0.312, "formation_energy_eV_per_atom": -0.465, "structure_is_from": "the Materials Project"}, {"formula": "Ni6Sn5", "space_group": "C2/c", "share_of_atoms": 0.172, "formation_energy_eV_per_atom": -0.226, "structure_is_from": "our own calculations"}], "energy_above_that_mixture_meV_per_atom": 114}, "measured": ["Measured on TiNi2Sn (Heusler, Fm-3m): Sommerfeld coefficient 1.72 mJ/(K²·mol of atoms).", "Measured on TiNi2Sn (Heusler, Fm-3m): band gap 0 eV (a metal, no gap).", "Measured on TiNi2Sn (AlCu2Mn type, Fm-3m): density 8.35 g/cm³ (powder, X-ray density).", "Measured on Ni2TiSn (Fm-3m): formation enthalpy -187 kJ/mol (298 K, direct reaction calorimetry).", "Measured on TiNi2Sn (Fm-3m): volume 14.11 Å³/atom (diffraction)."], "notes_on_the_results": {"notes": ["The formation energy is relative to ferromagnetic fcc Ni, ω-Ti (lower in r²SCAN than its usual form) and grey Sn.", "Another structure of this formula, a measured one (COD 1538588) in space group Fm-3m, lies 58 meV per atom below the crystal. That structure has a formation energy of −0.428 eV per atom and 14.0 Å³ per atom, and is listed with 4 atoms in its primitive cell. On its own mesh of k-points, that structure's gap is zero in r²SCAN.", "No lower state came from starting with parallel or opposed spins."]}, "run_times": {"relaxation_and_ground_state": ["The learned potential PET-OMat, first guess at the structure, which DFT may not use (8 atoms): 9 s on 4 vCPUs (AMD EPYC).", "r²SCAN single point, 9 runs (8 atoms): from 10 s (288 k-points, light settings) to 33 s (288 k-points, spin-polarised, light settings) on 4 vCPUs (Intel Xeon), summing to 2.8 min.", "r²SCAN single point, 4 runs (16 atoms, spin-polarised, light settings): from 19 s (144 k-points) to 34 s (150 k-points) on 16 vCPUs (Intel Xeon), summing to 99 s.", "r²SCAN relaxation (8 atoms, 336 k-points, 6 steps): 9 s on 16 vCPUs (Intel Xeon).", "r²SCAN single point with band energies (8 atoms, 441 k-points, bands at 317 k-points): 11 s on 16 vCPUs (Intel Xeon).", "r²SCAN single point with density of states (8 atoms, 150 k-points, 1,200-point k-mesh for the density of states): 25 s on 4 vCPUs (Intel Xeon).", "r²SCAN+SOC single point with density of states (8 atoms, 150 k-points, 1,200-point k-mesh for the density of states): 26 s on 16 vCPUs (Intel Xeon).", "Together these used 52 vCPU-minutes."]}}